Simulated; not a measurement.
{"formula": "Pu2H2IBr3", "space_group": "P3m1", "property": "magnetic ordering temperature, exchange couplings and magnons", "method": {"name": "r²SCAN+rVV10 fit to collinear orders' energies, with a classical Monte Carlo", "program": "The DFT code and UppASD 6.0.2", "known_error": "Our tests had too few crystals with such spins to give its error."}, "notes": ["These values belong to the calculated collinear order, which may well not be the real one, and another order would have others.", "The couplings are from the energies of collinear orders, with the relaxed crystal held. 20 runs were made, in cells of up to 32 atoms. The k-meshes have 24 to 144 points. The order's distortion, which is averaged out of the structure, is left out of these runs too. It lowers the calculated order, so the model can understate that order's stability and its ordering temperature.", "The Curie–Weiss temperature is much rougher than an ordering temperature, and can have the wrong sign where couplings compete.", "With the same couplings, quantum spins S would have mean-field and Curie–Weiss temperatures (S + 1)/S times as large as these classical ones.", "An element's sites are numbered as they come in the structure.", "The remaining notes are on the crystal's structure and ground state.", "A partly filled 5f shell has several states in r²SCAN, and a calculation can end in one that is up to 0.1 eV per atom above the lowest, with another gap and another ranking of the magnetic orders.", "r²SCAN puts the filled 5f levels of plutonium too high and the empty ones too low, so the real gap may be much wider than r²SCAN's, as it was by 1.5 to 2 eV in our tests of three dioxides. Spin–orbit coupling, which is left out, splits the 5f bands of plutonium, and may change the band gap markedly.", "r²SCAN+rVV10 can choose the wrong magnetic order, or give one to a crystal that really has none."], "caution": "Some of these results are doubtful; see the notes after them.", "structure": {"cell": {"a": 3.972, "c": 14.331}, "sites": [["Pu", "1a", 0, 0, 0], ["Pu", "1a", 0, 0, 0.4835], ["H", "1b", "1/3", "2/3", 0.485], ["H", "1c", "2/3", "1/3", 0.9971], ["I", "1b", "1/3", "2/3", 0.8472], ["Br", "1b", "1/3", "2/3", 0.1337], ["Br", "1c", "2/3", "1/3", 0.3493], ["Br", "1c", "2/3", "1/3", 0.618]], "relaxed_in": "r²SCAN+rVV10", "starting_structure": "a calculated one from the Open Quantum Materials Database"}, "values": {"neel_temperature_K": null}, "ground_state": {"method": "r²SCAN+rVV10", "program": "dft", "energy_above_hull_meV_per_atom": 3, "magnetic_order": "antiferromagnetic", "kind_of_order_is_decided_in_this_method": false}, "notes_on_the_results": {"notes": ["The fit is too poor for any of the figures below to be given as a value. Such a misfit comes from couplings of more than two spins, from orbitals that are filled differently in different orders, or from longer couplings than could be fitted.", "They are fitted to E = −Σ J e·e over pairs of unit vectors, so a positive J favours parallel spins. There are 7 couplings, out to 7.9 Å, which take in those of longer bonds. Of the couplings, 5 are too small to tell from none, and taken as none. The fit has no separate term for one bond within that reach, at 7.94 Å, so its coupling is either missing or taken in by others. The fit misses the energies by 2.9 meV per spin, where those energies span 12 meV per spin. The spins are Pu1 5.0 and Pu2 5.0 μB, by the orders' net moments. Spin–orbit coupling is left out, and the functional describes the f moments of Pu badly, so what follows may be far from the truth.", "The chief couplings in meV, each with the first atom's number of such neighbours and how their spins lie: Pu1–Pu1 +2.29 (6 at 6.88 Å, 67% opposed); Pu2–Pu2 −2.42 (6 at 6.88 Å, 67% opposed).", "All of one atom's couplings add up to: Pu1 −4.57, Pu2 +4.83 meV. In such a sum each counts as positive where it favours this order. In the model, parallel spins lie 0.26 meV per spin above this order, with the structure held.", "Cooled in UppASD, the model ends in a spiral or canted state, 5.1 meV per spin below this order. That gain is 98.8% of the cooled state's energy. In that state the Pu1–Pu1 pairs at 6.88 Å that are opposed in this order have a mean cosine of +1.00, and the Pu2–Pu2 pairs at 6.88 Å that are parallel in this order have a mean cosine of −0.71. The gain is under twice what the fit misses its own energies by, so it doesn't show which state is really lower.", "In a classical Monte Carlo (UppASD) the cooled state orders at 25 K, against 53 K in mean field. That state isn't the collinear order that was calculated. In one direction its order has next to no stiffness, since its layers or chains are hardly coupled or since couplings cancel, and a lone layer or chain of such spins never quite orders. So the Monte Carlo's figure is only an estimate: the temperature at which the order spreads across the finite sample that was simulated, or across one of its layers. Whether and where the real crystal orders would depend on its anisotropy and on quantum fluctuations, which are left out. The Curie–Weiss temperature is −1.7 K for these classical spins.", "The remaining notes are on the crystal's structure and ground state.", "The ground state's moments on plutonium are the spins alone, without the orbital moments that spin–orbit coupling brings. The real moments on plutonium, and their order, may be quite different, or they may vanish.", "The magnetic order is undecided, since the lowest states are too close to rank with confidence.", "The gap depends on the order: in r²SCAN+rVV10 and on the same k-points, another state, with a net moment of 5.0 μB per formula unit, has a gap that is 0.18 eV narrower.", "In its magnetic order, a distortion shifts atoms by up to 0.02 Å, which is averaged out in the structure that is given."]}, "run_times": {"this_property": ["r²SCAN+rVV10 single point, 18 runs (spin-polarised): from 1.8 min (16 atoms, 64 k-points) to 47 min (32 atoms, 30 k-points) on 16 vCPUs (Intel Xeon), summing to 3.4 h.", "r²SCAN+rVV10 single point, 2 runs (8 atoms, 144 k-points, spin-polarised): 3.5 to 4.7 min each on 4 vCPUs (Intel Xeon).", "r²SCAN+rVV10 single point, with its SCF unconverged (32 atoms, 30 k-points, spin-polarised): 51 min on 16 vCPUs (Intel Xeon).", "UppASD, classical Heisenberg Monte Carlo temperature scan with the model's ground state (4 spins and 12 couplings per cell, supercells of some thousands of spins): 32 s on 16 vCPUs (AMD EPYC).", "Together these used 69 vCPU-hours."]}}